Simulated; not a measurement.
{"formula": "SrRh3Al2", "space_group": "P6/mmm", "property": "plasma frequency and Fermi velocity", "method": {"name": "r²SCAN", "program": "The DFT code and BoltzTraP2 26.3.1", "known_error": "In our tests on 28 metals, its plasma frequencies missed the measured ones by 13% in the median and were mostly too high, most of all in the magnets Fe and FeSn, at 1.7 and 2.6 times the measured."}, "notes": ["BoltzTraP2 interpolated the bands from 390 irreducible k-points. The sums over the Fermi surface are at 300 K, without spin–orbit coupling. The plasma frequency is Drude's, unscreened. All electrons are taken to have one mean free path λ, which isn't calculated. Correlations that make electrons heavier are left out."], "structure": {"cell": {"a": 5.734, "c": 3.708}, "sites": [["Sr", "1a", 0, 0, 0], ["Rh", "3g", 0.5, 0, 0.5], ["Al", "2c", "1/3", "2/3", 0]], "relaxed_in": "r²SCAN", "starting_structure": "a calculated one from the Alexandria database"}, "values": {"plasma_frequency_eV": 5.2, "rms_fermi_velocity_1e5_m_per_s": 6.63, "resistivity_times_mean_free_path_1e-16_ohm_m2": 13.4, "lowest_plasma_frequency_eV": 3.32, "highest_plasma_frequency_eV": 7.69, "resistivity_times_mean_free_path_along_best_axis_1e-16_ohm_m2": 6.86, "resistivity_times_mean_free_path_along_worst_axis_1e-16_ohm_m2": 25.4}, "ground_state": {"method": "r²SCAN", "program": "dft", "energy_above_hull_meV_per_atom": 84, "magnetic_order": "none"}, "notes_on_the_results": {"notes": ["The plasma frequency is 3.32 eV in the ab plane and 7.69 along c, with a root mean square of 5.20. On their own k-mesh, these sums have 0.41 states per eV and atom at the Fermi level.", "The resistivity times λ is 25.4 × 10⁻¹⁶ Ω m² in the ab plane and 6.86 along c, with a harmonic mean of 13.4."]}, "run_times": {"this_property": ["r²SCAN single point with band energies, 4 runs (6 atoms, 539 k-points): from 13 s (bands at 70 k-points) to 21 s (bands at 320 k-points) on 4 vCPUs (AMD EPYC), summing to 67 s.", "r²SCAN single point with band energies (6 atoms, 539 k-points, bands at 390 k-points): 5 s on 16 vCPUs (AMD EPYC).", "BoltzTraP2, band interpolation and Boltzmann transport, 3 runs (6 atoms, 4 bands): from 5 s (70 irreducible k-points) to 7 s (390 irreducible k-points) on 4 vCPUs (AMD EPYC), summing to 18 s.", "Together these used 7.0 vCPU-minutes."]}}